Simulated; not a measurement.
{"fragment": "SiH3", "formula": "SiH3", "covered_by": "Ni*, 15 in the cell, or 13.0 a nm²", "face": "NiSi₂(111)", "about": "Part of a network of reactions for the thermal atomic layer deposition of NiSi2 on itself. The slab was cut from the crystal at rev-vdW-DF2's lattice (a = 5.437 Å), and is 10.9 Å thick, with its lowest 50% of atoms held and Si outermost. In rev-vdW-DF2 it had the lowest surface energy of 18 endings of 9 low-index faces that aren't polar, each in its smallest cell, at chemical potentials midway between those of the film's equilibria with its two neighbouring solids. In rev-vdW-DF2's tests of this slab with Cl, CO and an adatom, a finer k-mesh than the energies' moved an energy of adsorption by up to 0.02 eV (2.5%), a wider cell (where the site was the same) by 0.009 eV (1.1%), and more held layers by 0.01 eV (1.2%), where the percentages are of those energies' mean size.", "method": "Plane-wave PAW DFT in our DFT code. rev-vdW-DF2 made the structures and vibrations, from starts that learned potentials proposed, and r²SCAN+rVV10, optB88-vdW and RPBE are single points on those structures. optB88-vdW is close kin to rev-vdW-DF2, so their agreement shows little. RPBE has no dispersion, so it binds large fragments too weakly, to the slab and to each other. A star marks what is adsorbed. Energies are electronic, with no zero-point energy unless they say so. PET-MAD ran with D3 dispersion. The slab is Ni36Si72, with its lowest 54 atoms held, in a cell of 1.15 nm² by 27.5 Å, with a dipole correction. Its k-mesh is 2×2 shifted for structures and 3×3 shifted for energies, which are extrapolated from a Gaussian smearing of 0.2 eV. Each energy had a search for lower electronic states. rev-vdW-DF2's also tested for a magnet, and the other methods have spin only where it found one. But r²SCAN+rVV10, which favours magnets, was tried with spin on this layer in any case. In a bond or a structure the slab's atoms are marked (s) and the layer's (l), and z is from the slab's highest atom under the layer alone. Atoms count as bonded within 1.22 times the sum of their covalent radii plus 0.1 Å, and hollows of different stacking aren't told apart. Wavenumbers are with the slab held still, so by the reduced mass the stretch of a bond to one of its atoms is too low, by up to about half where that atom is much the lighter. The layer is held still too, so the stretch of a heavy atom's bond to one of its light atoms can be several times too low. The layer serves as the surface. Its atoms stay near their places in the lowest arrangement found in which all touch the slab, and none of the slab's moves by over about 1.8 Å. Each energy is taken against that layer alone. Whatever the equation names is added to the whole layer. Whether such a layer would form, or last at a process's temperature, isn't tested here.", "the_layer_alone_in_rev-vdW-DF2": {"copies_by_their_bonds": {"Ni to 3 Ni and 4 Si": 9, "Ni to 1 Ni and 3 Si": 6}, "contacts_of_bonding_length_between_copies": {"Ni–Ni": 18}, "it_rebuilds_the_face": "It moves atoms of the slab by up to about 1.3 Å."}, "known_errors": ["Against 9 binding energies of H, O and small molecules on Ru, Rh and Ir, derived from measurements, the mean absolute error was 0.33 eV (29% of the mean size) in rev-vdW-DF2, 0.49 (43%) in r²SCAN+rVV10, 0.33 (29%) in optB88-vdW and 0.29 (25%) in RPBE. In rev-vdW-DF2, all of them were too strong. RPBE's error is mostly that of NH₃ and two alkanes, which it binds too weakly or not at all. In rev-vdW-DF2, 7 differences between them of over 0.2 eV (0.61 on average) were 25% off, and 100% had the right sign. So rev-vdW-DF2 missed our pass mark (0.2 eV and 25%, with differences under 50% off and 85% right in sign). Trends between faces are barely tested. No measured case had a halogen, a precursor or a large ligand, or was on Mo or a compound.", "That check is of clean faces. Among spectators only two values were checked, water's binding among O on Ru and CO's barrier to burning among O on Rh (with 0.44 of a layer, against the measured 0.5), and the mean absolute error was 0.18 eV (20% of the mean size) in rev-vdW-DF2, 0.33 (37%) in r²SCAN+rVV10, 0.18 (21%) in optB88-vdW and 0.27 (30%) in RPBE. These are too few for a pass.", "A lower arrangement may exist. A fragment that is no step's reactant has seldom had such a start.", "Of 161 random states and tops on covered faces, a search twice as long from another seed found one lower by over 0.1 eV for 29 (18%), by 1.12 eV at most, and only a higher one for 25. It found one for 1 of the 2 that had none.", "In 14 random cases with no spin in the narrower cells, VASP's r²SCAN+rVV10 gave the saddles' heights over their two ends within 0.008 eV of this program's on average (1.0% of their mean size), and 0.04 eV at worst."], "search": "The learned potential PET-MAD relaxed 32 starts, and then 16 changes to the lowest. Another learned potential relaxed the lowest again, with more starts. DFT relaxed 2 of the proposed structures.", "reaction": "SiH4(g) → SiH3* + 0.5 H2(g)", "its_energy_eV": {"covered": {"rev-vdW-DF2": -1.86, "r²SCAN+rVV10": -2.27, "optB88-vdW": -1.6, "RPBE": -1.3, "range": "0.97 eV, 55% of their mean size (0.67 eV without RPBE)", "signs": "agree"}, "clean": {"rev-vdW-DF2": -0.65, "r²SCAN+rVV10": -0.75, "optB88-vdW": -0.67, "RPBE": -0.29}}, "rise_from_the_clean_face_eV": {"rev-vdW-DF2": -1.21, "r²SCAN+rVV10": -1.51, "optB88-vdW": -0.93, "RPBE": -1.01, "range": "0.58 eV, 50% of their mean size (0.58 eV without RPBE)", "signs": "agree"}, "in_rev-vdW-DF2": {"bonded": "Si to 3 Ni and 1 Si; H to 1 Ni (×2)", "bonded_on_the_clean_face": "Si to 1 Si", "bonds_to_the_slab_Å": {"Si1–Ni(l)": [2.29, 2.29, 2.33], "Si1–Si(s)": [2.9], "H2–Ni(l)": [1.65], "H4–Ni(l)": [1.65]}, "own_bonds_Å": {"Si1–H2": 1.64, "Si1–H3": 1.49, "Si1–H4": 1.64}, "bader_charge_e": 0.13, "bader_charges_e": {"Si1": 1.82, "H2": -0.53, "H3": -0.63, "H4": -0.53}, "work_function_eV": {"the_layer_alone": 5.04, "with_it": 4.92}, "wavenumbers_cm-1": "158 245 307 457 484 646 704 1109 1213 1496 1504 2157", "structure_Å": "Si1 0.00 0.00 1.76; H2 -1.25 -0.97 2.19; H3 0.00 1.08 2.78; H4 1.26 -0.96 2.19; Si(s) 0.00 -1.83 -0.50; Ni(l) 0.00 0.53 -0.51; Ni(l) -1.83 -0.80 0.65; Ni(l) 1.83 -0.81 0.65"}, "run_times": ["a search for a fragment's layers with the learned potential PET-MAD (135 atoms): 3,081 s on 16 vCPUs (AMD EPYC).", "anneals by molecular dynamics, and relaxations with a learned potential, and not DFT (123 atoms): 106 s on one shared H100.", "relaxations with a learned potential, and not DFT, 2 runs (123 to 127 atoms): 2 to 13 s each on one shared H100.", "rev-vdW-DF2 relaxation of a slab in our DFT code, 6 runs (123 to 127 atoms): 167 to 231 s each on 16 vCPUs (AMD EPYC, Intel Xeon).", "rev-vdW-DF2 single point on a slab in our DFT code, with a search for lower electronic states, 3 runs (123 to 127 atoms): 33 to 456 s each on 16 vCPUs (AMD EPYC).", "a search for a fragment's poses with the learned potential PET-MAD (127 atoms): 413 s on 16 vCPUs (Intel Xeon).", "r²SCAN+rVV10 single point on a slab in our DFT code, with a search for lower electronic states, 2 runs (123 to 127 atoms): 261 to 295 s each on 16 vCPUs (AMD EPYC, Intel Xeon).", "optB88-vdW single point on a slab in our DFT code, with a search for lower electronic states, 2 runs (123 to 127 atoms): 96 to 103 s each on 16 vCPUs (AMD EPYC, Intel Xeon).", "RPBE single point on a slab in our DFT code, with a search for lower electronic states, 2 runs (123 to 127 atoms): 72 to 199 s each on 16 vCPUs (AMD EPYC, Intel Xeon).", "r²SCAN+rVV10 single point on a slab in our DFT code, with a search for lower electronic states, 2 runs (123 to 127 atoms): 339 to 535 s each on 32 vCPUs (AMD EPYC, Intel Xeon).", "rev-vdW-DF2 force constants of an adsorbate by finite differences in our DFT code (127 atoms): 689 s on 16 vCPUs (AMD EPYC)."]}